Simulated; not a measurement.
{"formula": "W3Cr2", "space_group": "P4/mmm", "property": "magnetocrystalline anisotropy and orbital moments", "method": {"name": "r²SCAN with spin–orbit coupling, in the projected form, by second variation, summed by tetrahedra", "program": "dft", "known_error": "On 20 ferromagnetic metals in our tests, given their measured structures and orders, it had the measured easy direction for 16 and the anisotropy constant within a factor of two for 10, but another order can reverse its sign. r²SCAN has no unique form for spins that can tilt. On 60 random magnets with small cells, in the DFT code but with smearing, older PAW data and coarser k-meshes, the spin–orbit part in its multicollinear form, which we trust less, differed from the projected form's by a median of 21%, and had the other sign for 6. In the projected form, second variation came within 10% of self-consistent runs for 56 of the 58 of those that had both."}, "notes": ["With so heavy an element, second variation can be a third off a self-consistent result.", "The anisotropy is for 0 K, and includes the dipolar energy. We haven't tested the orbital moments against measurements.", "An element's sites are numbered as they come in the structure.", "The remaining notes are on the crystal's structure and ground state.", "r²SCAN puts the magnetic metals Cr, Fe and Co too low in energy beside many of their compounds, so one that has been made can seem unstable, most of all where that element is among its competing phases."], "caution": "The crystal's structure or ground state is in some doubt; see the notes after the results.", "values": {"anisotropy_constant_MJ_per_m3": 0.38, "anisotropy_energy_meV_per_magnetic_atom": 0.085, "easy_axis": "c", "direction_is_clear_of_the_k_point_error": true, "orbital_moments_μB": {"spins along c": {"W1": -0.009, "W2": -0.009, "W3": -0.008, "W4": -0.002, "Cr1": 0.006, "Cr2": 0.009}, "spins along a": {"W1": -0.009, "W2": -0.003, "W3": -0.008, "W4": -0.006, "Cr1": 0.005, "Cr2": 0.007}}}, "structure": {"cell": {"a": 3.047, "c": 15.237}, "sites": [["W", "1a", 0, 0, 0], ["W", "1d", 0.5, 0.5, 0.5], ["W", "2g", 0, 0, 0.1961], ["W", "2g", 0, 0, 0.3927], ["Cr", "2h", 0.5, 0.5, 0.0982], ["Cr", "2h", 0.5, 0.5, 0.2947]], "relaxed_in": "r²SCAN", "starting_structure": "a calculated one from the Alexandria database"}, "ground_state": {"method": "r²SCAN", "program": "dft", "energy_above_hull_meV_per_atom": 143, "magnetic_order": "ferromagnetic", "kind_of_order_is_decided_in_this_method": false}, "notes_on_the_results": {"notes": ["Spin–orbit coupling is added to the collinear state by second variation. In r²SCAN the spin moments within atomic spheres are W1 −0.14, W2 0.08, W3 −0.14, W4 −0.08, Cr1 0.30, Cr2 0.28 μB.", "The easy axis is c. Spins at right angles to it, along a, cost 0.085 meV per magnetic atom more, so K = 0.385 MJ/m³, to within about 0.051 from the k-points and how they are summed.", "In meV per magnetic atom, the energy along a less that along c is made of +0.062 from spin–orbit coupling in second variation with smearing, +0.023 from removing the smearing and +0.000 from the dipolar fields between the atoms (without a sample's shape). Half the change in each element's spin–orbit energy is W +0.032, Cr +0.000. That splits what two elements cause together equally between them, and would add up to the first part if second order were exact. Here the shares add up to +0.032, which is far from it, so they are at best a rough guide to which element causes the anisotropy.", "Orbital moments are means over a site's atoms, projected on orthogonalised (Löwdin) atomic orbitals, in second variation, and positive where parallel to the atom's spin.", "The dipolar part is summed over the spin density of the run without spin–orbit coupling. It leaves out each atom's field on itself, taking an atom to be all the points that lie nearest to it.", "In its projected form, r²SCAN sees the spin density only along the direction that is being tested, so a tilt of the spins away from that direction has no exchange field.", "The finest k-mesh has 7,776 points. The directions' energies are summed on it by tetrahedra, which have no smearing but converge more slowly with the k-mesh. The density, the spin and orbital moments and the elements' shares have a Gaussian smearing of 0.1 eV. The PAW data and the cutoff, of 528 eV, are the defaults of the DFT code.", "The remaining notes are on the crystal's structure and ground state.", "The magnetic order is undecided, since the lowest states are too close to rank with confidence. DFT often gives a metal weak moments that the real one lacks, so this one's may not be real."]}, "run_times": {"this_property": ["r²SCAN single point (10 atoms, 288 k-points, spin-polarised): 46 s on 4 vCPUs (Intel Xeon).", "NumPy and SciPy, dipolar sum over the spin density: 10 s on 4 vCPUs (Intel Xeon).", "r²SCAN single point with force-theorem magnetic anisotropy, continued from the converged state, 2 runs (10 atoms, 288 k-points, spin-polarised): 7.7 min (2,304-point k-mesh for the non-self-consistent bands) and 18 min (7,776-point k-mesh for the non-self-consistent bands) on 4 vCPUs (Intel Xeon).", "Together these used 1.7 vCPU-hours."]}}